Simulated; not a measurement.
{"formula": "Rb6I5Br", "space_group": "C2/m", "property": "Bader charges", "method": {"name": "r²SCAN+rVV10, with Bader's analysis of the density", "program": "our DFT code", "known_error": "In our tests on over 100 crystals, our DFT code's and VASP's mean charges of an element differed by 0.01 e in the median, and by about 0.3 e at most, in perchlorates, where our DFT code's match a calculation with all the electrons."}, "notes": ["A Bader charge is not an oxidation state: in a salt it's usually smaller, and in an alloy it also counts how the atoms share the space.", "Our own script averages the atoms' charges, and gives any maximum of the density on a bond between two like atoms of a non-metal or metalloid to those atoms.", "The values leave out spin–orbit coupling.", "The remaining notes are on the crystal's structure and ground state.", "The gap of a halide in r²SCAN+rVV10 is typically 25 to 35% too narrow, by our tests.", "With spin–orbit coupling a gap in r²SCAN+rVV10 is usually too narrow, so it needn't be nearer the real one than the gap without."], "structure": {"cell": {"a": 8.855, "b": 15.332, "c": 8.851, "beta": 109.5}, "sites": [["Rb", "4i", 0.2603, 0, 0.7456], ["Rb", "8j", 0.2418, 0.339, 0.7429], ["I", "2a", 0, 0, 0], ["I", "4g", 0, 0.3293, 0], ["I", "4h", 0, 0.1659, 0.5], ["Br", "2d", 0, 0.5, 0.5]], "relaxed_in": "r²SCAN+rVV10", "starting_structure": "a calculated one from the Alexandria database"}, "values": {"mean_charges_e": {"Rb": 0.83, "I": -0.82, "Br": -0.85}, "mean_basin_volumes_Å3": {"Rb": 30.6, "I": 63.9, "Br": 51.8}}, "ground_state": {"method": "r²SCAN+rVV10", "program": "our DFT code", "energy_above_hull_meV_per_atom": 4, "magnetic_order": "none"}, "notes_on_the_results": {"notes": ["The basins leave out 2% of the cell, where the density is under 0.001 electrons per bohr³."]}, "run_times": {"this_property": ["Our DFT code, r²SCAN+rVV10 single point with Bader charges (12 atoms, 80 k-points): 10 s on 16 vCPUs (AMD EPYC)."]}}